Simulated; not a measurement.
{"formula": "Y6Bi5Te", "space_group": "C2/m", "property": "plasma frequency and Fermi velocity", "method": {"name": "r²SCAN+rVV10", "program": "The DFT code and BoltzTraP2 26.3.1", "known_error": "In our tests on 28 metals, its plasma frequencies missed the measured ones by 13% in the median and were mostly too high, most of all in the magnets Fe and FeSn, at 1.7 and 2.6 times the measured."}, "notes": ["BoltzTraP2 interpolated the bands from 464 irreducible k-points. The sums over the Fermi surface are at 300 K, without spin–orbit coupling. The plasma frequency is Drude's, unscreened. All electrons are taken to have one mean free path λ, which isn't calculated. Correlations that make electrons heavier are left out."], "values": {"plasma_frequency_eV": 2.94, "rms_fermi_velocity_1e5_m_per_s": 7.05, "resistivity_times_mean_free_path_1e-16_ohm_m2": 40.6, "lowest_plasma_frequency_eV": 2.89, "highest_plasma_frequency_eV": 3.01, "resistivity_times_mean_free_path_along_best_axis_1e-16_ohm_m2": 38.4, "resistivity_times_mean_free_path_along_worst_axis_1e-16_ohm_m2": 42.5}, "structure": {"cell": {"a": 7.675, "b": 13.306, "c": 7.675, "beta": 109.44}, "sites": [["Y", "4i", 0.2476, 0, 0.7518], ["Y", "8j", 0.2478, 0.1682, 0.2481], ["Bi", "2a", 0, 0, 0], ["Bi", "4g", 0, 0.3345, 0], ["Bi", "4h", 0, 0.1669, 0.5], ["Te", "2d", 0, 0.5, 0.5]], "relaxed_in": "r²SCAN+rVV10", "starting_structure": "a calculated one from the Alexandria database"}, "ground_state": {"method": "r²SCAN+rVV10", "program": "dft", "energy_above_hull_meV_per_atom": 0, "magnetic_order": "none"}, "notes_on_the_results": {"notes": ["The plasma frequency is 3.01 eV at 6° from the normal to the bc plane, 2.92 along b and 2.89 at 6° from c, with a root mean square of 2.94. On their own k-mesh, these sums have 0.20 states per eV and atom at the Fermi level.", "The resistivity times λ is 38.4 × 10⁻¹⁶ Ω m² at 6° from the normal to the bc plane, 41.1 along b and 42.5 at 6° from c, with a harmonic mean of 40.6."]}, "run_times": {"this_property": ["r²SCAN+rVV10 single point with band energies, 5 runs (12 atoms, 5×5×5 k-mesh): from 13 s (bands at 68 k-points) to 41 s (bands at 320 k-points) on 16 vCPUs (AMD EPYC), summing to 2.1 min.", "BoltzTraP2, band interpolation and Boltzmann transport, 3 runs (12 atoms, 6 bands): from 5 s (68 irreducible k-points) to 7 s (464 irreducible k-points) on 4 vCPUs (AMD EPYC), summing to 17 s.", "Together these used 36 vCPU-minutes."]}}